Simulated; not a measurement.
{"step": "SiHOC(CH3)(CHC(CH3)(O))* → acac* + SiH*", "abbreviations": {"acac": "acetylacetonate, C5H7O2"}, "face": "Ru(0001)", "about": "Part of a network of reactions for the thermal atomic layer deposition of Ru on itself. The slab was cut from the crystal at rev-vdW-DF2's lattice (a = 2.711, c = 4.276 Å), and is 6.4 Å thick, with its lowest 50% of atoms held. In rev-vdW-DF2's tests of this slab with Cl, CO and an adatom, a finer k-mesh than the energies' moved an energy of adsorption by up to 0.01 eV (0.5%), a wider cell (where the site was the same) by 0.01 eV (0.6%), and more held layers by 0.07 eV (3.3%), where the percentages are of those energies' mean size.", "method": "Plane-wave PAW DFT in our DFT code. rev-vdW-DF2 made the structures and vibrations, from starts that learned potentials proposed, and r²SCAN+rVV10, optB88-vdW and RPBE are single points on those structures. optB88-vdW is close kin to rev-vdW-DF2, so their agreement shows little, and RPBE has no dispersion, so it binds large fragments too weakly. A star marks what is adsorbed. Each fragment is alone in its cell on a clean face, where a film that grows is crowded and rough. Energies are electronic, with no zero-point energy unless they say so. The slab is Ru64, with its lowest 32 atoms held, in a cell of 1.02 nm² by 25 Å, with a dipole correction. Its k-mesh is 2×2 shifted for structures and 3×3 shifted for energies, which are extrapolated from a Gaussian smearing of 0.2 eV. Each energy had a search for lower electronic states. rev-vdW-DF2's also tested for a magnet, and the other methods have spin only where it found one. Wavenumbers are with the slab held still, so by the reduced mass the stretch of a bond to one of its atoms is too low, by up to about half where that atom is much the lighter. Reactants and products are each at their lowest found, and apart, from runs that aren't among those timed here. Atoms count as bonded within 1.22 times the sum of their covalent radii plus 0.1 Å, and hollows of different stacking aren't told apart.", "search": "The learned potential PET-MAD began 18 scans and 40 guesses with the bonds half made, and refined the lowest, which it also tried at 24 other places. Another learned potential climbed from 32 copies of the lowest tops. DFT tried 3 of the lowest paths, and a lower one may exist. Moves between sites and conformers are taken to be faster than the step. One calculator jumped between all these structures, which is the likely cause of any warning on its trajectory's energy.", "known_errors": ["Against 15 barriers of small molecules on Ru, Rh, Ir and NiAl, derived from measurements (three are those of functionals that match molecular beams, one of them RPBE), the mean absolute error was 0.41 eV (46% of the mean size) in rev-vdW-DF2, 0.50 (55%) in r²SCAN+rVV10, 0.35 (39%) in optB88-vdW and 0.16 (18%) in RPBE. On average rev-vdW-DF2 put the 7 from the gas 0.56 eV (77%) too low, the 5 splittings on the surface 0.29 eV (31%) too low and the 3 recombinations 0.28 eV (22%) too high. In rev-vdW-DF2, 29 differences between them of over 0.2 eV (0.87 on average) were 58% off, and 86% had the right sign. So rev-vdW-DF2 missed our pass mark (0.2 eV and 25%, with differences under 50% off and 85% right in sign). RPBE met it. Trends between faces are barely tested. No measured case had a halogen, a precursor or a large ligand, or was on Mo or a silicide.", "A random 162 steps were searched again on PET-MAD alone, about three times as hard and from another seed. In rev-vdW-DF2 its top was over 0.1 eV lower (about 14% of a typical barrier) in 24, and that much higher in 11. Only 10 of the lower ones were converged saddles that lead to the products, and those were at most 0.5 eV lower.", "As a test of the program alone, VASP made r²SCAN+rVV10 single points on the same structures for 1099 steps of smaller fragments without spin. Its barriers differed from our DFT code's by a mean 0.004 eV (0.6% of their mean size), and by at most 0.03."], "outcome": "The top is a saddle that was converged on DFT's forces, with a negative curvature along its mode. DFT relaxations from its two sides gave the structures before and after it. Those could stop at 0.05 eV/Å, so either may be a shelf and no true minimum.", "top_above_the_reactants_eV": {"rev-vdW-DF2": 0.42, "r²SCAN+rVV10": 0.5, "optB88-vdW": 0.42, "RPBE": 0.38, "range": "0.12 eV, 28% of their mean size (0.08 eV without RPBE)"}, "reaction_energy_eV": {"rev-vdW-DF2": -0.05, "r²SCAN+rVV10": -0.07, "optB88-vdW": 0.0, "RPBE": -0.1, "range": "0.10 eV, of values near zero (0.07 eV without RPBE)", "signs": "too near zero to tell"}, "rates": {"about": "By transition-state theory, at kT/h over the highest in free energy of the top and the two sides, with no tunnelling, diffusion or count of equivalent paths. Where two fragments meet, a constant is per site, and is to be multiplied by both coverages. The adsorbate's atoms vibrate harmonically on a rigid slab, with imaginary modes and those under 50 cm⁻¹ raised to that, which understates the entropy of what is loosely bound.", "°C": [200, 300, 400], "forward": {"rev-vdW-DF2_zero_point_change_to_the_top_eV": -0.03, "rev-vdW-DF2_prefactor_over_the_top_at_300_°C_per_s": "1.1e+13", "log10_rate_constant_per_s": {"rev-vdW-DF2": [8.8, 9.6, 10.2], "r²SCAN+rVV10": [8.0, 8.9, 9.6], "optB88-vdW": [8.8, 9.6, 10.2], "RPBE": [9.2, 10.0, 10.5], "range": [1.2, 1.1, 0.9], "range_without_RPBE": [0.8, 0.7, 0.6]}}, "backward": {"rev-vdW-DF2_zero_point_change_to_the_top_eV": -0.02, "rev-vdW-DF2_prefactor_over_the_top_at_300_°C_per_s": "9.4e+12", "log10_rate_constant_per_s": {"rev-vdW-DF2": [8.2, 9.1, 9.7], "r²SCAN+rVV10": [7.1, 8.2, 8.9], "optB88-vdW": [8.7, 9.4, 10.0], "RPBE": [8.1, 9.0, 9.6], "range": [1.6, 1.2, 1.1], "range_without_RPBE": [1.6, 1.2, 1.1]}}}, "in_rev-vdW-DF2": {"apart": {"SiHOC(CH3)(CHC(CH3)(O))*": "O to 1 Ru (×2); C to 1 Ru (×2); Si to 3 Ru", "acac*": "C to 1 Ru (×2); O to 2 Ru (×2); C to 2 Ru", "SiH*": "Si to 3 Ru"}, "along_the_path": {"before": {"eV_against_the_top_on_the_structures_mesh": -0.23, "parting_O14–Si15_Å": 1.87, "bonded": "C to 1 Ru (×3); O to 2 Ru; O to 1 Ru; Si to 3 Ru"}, "top": {"eV_against_the_top_on_the_structures_mesh": 0.0, "parting_O14–Si15_Å": 2.63, "bonded": "C to 1 Ru (×3); O to 2 Ru; O to 1 Ru; Si to 4 Ru"}, "after": {"eV_against_the_top_on_the_structures_mesh": -0.17, "parting_O14–Si15_Å": 3.44, "bonded": "C to 1 Ru (×3); O to 2 Ru; O to 1 Ru; Si to 3 Ru"}}, "at_the_top": {"bonds_to_the_slab_Å": {"C5–Ru(s)": [2.14], "O6–Ru(s)": [2.12, 2.25], "C7–Ru(s)": [2.28], "C9–Ru(s)": [2.5], "O14–Ru(s)": [2.08], "Si15–Ru(s)": [2.3, 2.31, 2.93, 2.93]}, "own_bonds_Å": {"C1–C5": 1.51, "C5–O6": 1.41, "C5–C7": 1.5, "C7–C9": 1.42, "C9–C10": 1.51, "C9–O14": 1.33, "Si15–H16": 1.5}, "bader_charge_e": -0.47, "bader_charges_e": {"C1": 0.02, "C5": 0.37, "O6": -0.96, "C7": -0.13, "C9": 0.58, "C10": 0.02, "O14": -1.09, "Si15": 1.16}, "work_function_eV": {"clean": 5.3, "with_it": 4.55}, "d_band_centre_of_the_bonded_atoms_when_clean_eV": -1.46, "largest_move_of_a_slab_atom_Å": 0.11, "wavenumbers_cm-1": "90i 82 92 123 135 196 203 233 237 250 282 294 329 372 376 425 454 479 507 520 563 571 740 814 877 912 975 984 1000 1076 1140 1164 1268 1333 1346 1380 1395 1410 1420 1429 2090 2886 2897 2942 2967 3002 3027 3029", "structure_Å": "C1 0.00 0.00 3.04; H2 -0.26 -1.04 2.78; H3 0.51 0.00 4.02; H4 -0.92 0.59 3.12; C5 0.92 0.58 1.99; O6 2.03 -0.25 1.73; C7 1.36 2.00 2.16; H8 2.34 2.14 2.63; C9 0.43 3.07 2.32; C10 0.78 4.32 3.07; H11 1.87 4.49 3.11; H12 0.29 5.21 2.63; H13 0.39 4.23 4.10; O14 -0.87 2.86 2.12; Si15 -3.15 4.13 1.81; H16 -3.11 4.10 3.31; Ru(s) 0.21 0.58 -0.04; Ru(s) 2.96 0.54 0.00; Ru(s) 1.63 -1.70 0.05; Ru(s) 1.57 2.93 0.09; Ru(s) -1.13 2.94 0.06; Ru(s) -5.18 5.28 0.04; Ru(s) -3.91 2.87 0.04; Ru(s) -2.45 5.38 0.01"}}, "run_times": ["a search for a fragment's poses with the learned potential PET-MAD (80 atoms): 596 s on 16 vCPUs (AMD EPYC).", "a search for a step's saddles with the learned potential PET-MAD (80 atoms): 467 s on 16 vCPUs (AMD EPYC).", "rev-vdW-DF2 search for a saddle and its ends in our DFT code, with the learned potential PET-MAD choosing the steps (80 atoms): 901 s on 16 vCPUs (AMD EPYC).", "rev-vdW-DF2 relaxation of a slab in our DFT code (64 atoms): 29 s on 16 vCPUs (AMD EPYC).", "rev-vdW-DF2 single point on a slab in our DFT code, with a search for lower electronic states, 3 runs (64 to 80 atoms): 18 to 477 s each on 16 vCPUs (AMD EPYC).", "r²SCAN+rVV10 single point on a slab in our DFT code, with a search for lower electronic states, 2 runs (64 to 80 atoms): 115 to 199 s each on 16 vCPUs (AMD EPYC).", "optB88-vdW single point on a slab in our DFT code, with a search for lower electronic states, 2 runs (64 to 80 atoms): 35 to 70 s each on 16 vCPUs (AMD EPYC).", "RPBE single point on a slab in our DFT code, with a search for lower electronic states, 2 runs (64 to 80 atoms): 31 to 72 s each on 16 vCPUs (AMD EPYC).", "searches for saddles and their ends with a learned potential, and not DFT (80 atoms): 8 s on one shared H100.", "rev-vdW-DF2 force constants of an adsorbate by finite differences in our DFT code, 3 runs (80 atoms): 530 to 776 s each on 16 vCPUs (AMD EPYC)."]}